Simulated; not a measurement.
{"material": "Sb(0001) on MoO₂(100) (tugarinovite structure)", "family": "metal films on metallic oxides", "design": {"metal": "Sb(0001)", "substrate": "MoO2(100)"}, "interface": "Sb(0001) on MoO₂(100) (tugarinovite structure)", "metal_structure": "α-arsenic", "model": "A clean film on a clean face, at 0 K. It is strained to a common cell with at least six of its atoms to a layer, and never to a smaller one or a multiple of that, even where the two lattices match, so it usually meets the face at many different sites. The work of adhesion is the work to part them, or twice the metal's surface energy if that is less. The contact angle follows from it by the Young–Dupré equation.", "method": "r²SCAN+rVV10 with PAW at 450 eV, in the DFT code. The learned potential PET-MAD searched for the face's reconstruction and the film's placing, and DFT relaxed the lowest that it found, with the ceramic's lower half held and the film's outer layers rigid. There is no dipole correction. Each material's crystal and surface energy, and an insulator's band edges, were calculated once beforehand, and aren't among this design's timed runs.", "check_against_measurements": {"summary": "No measurement of wetting was found for these crystals, so the values are unchecked. On insulating oxides and halides, the same method's changes were 0.73 J/m² off, against 0.84 for predicting none.", "properties": {}}, "known_limit": "There is no Hubbard U, and no spin unless the metal is a magnet, so the oxide's metal ions at the cut face may be poorly described.", "work_of_adhesion_J_per_m2": 0.5, "work_to_part_J_per_m2": 0.5, "work_to_part_before_sides_relax_J_per_m2": 0.61, "work_to_part_by_PET_MAD_J_per_m2": 0.25, "given_back_as_sides_relax_J_per_m2": {"film": 0.05, "ceramic": 0.07}, "contact_angle_degrees": 49, "metal_surface_energy_J_per_m2": 0.3, "ceramic_surface_energy_mean_of_both_faces_J_per_m2": 1.7, "first_layer_above_highest_ceramic_atom_angstrom": 2.36, "first_layer_to_nearest_ceramic_atom": {"Sb–O": {"least_angstrom": 2.8, "mean_angstrom": 3.02, "film_atoms": 7, "film_atoms_near_the_least": 4, "near_means_within_angstrom": 0.35}, "Sb–Mo": {"least_angstrom": 3.06, "mean_angstrom": 3.26, "film_atoms": 7, "film_atoms_near_the_least": 6, "near_means_within_angstrom": 0.35}}, "in_the_top_angstrom_of_a_cell_of_the_bare_face": "2 O and 2 Mo", "area_angstrom2": 109.4, "film_principal_strains": [-0.0175, -0.019], "angle_as_laid_between_film_shortest_in_plane_bond_and_face_shortest_repeat_degrees": 10.9, "k_mesh": [3, 3, 1], "crystals": ["MoO₂ is indexed in P21/c, with a = 5.522 Å, b = 4.864 Å, c = 5.625 Å, β = 120.2°, as DFT relaxed it. It started from the Materials Project's entry mp-559140, which PET-MAD relaxed first.", "Sb is indexed in R-3m, with a = 4.328 Å, c = 11.344 Å, as DFT relaxed it. It started from the Crystallography Open Database's entry 9009655, which PET-MAD relaxed first."], "structure_relaxed_by_PET_MAD": {"cell_angstrom": [[9.727, 5.625, 0.0], [-9.727, 5.625, 0.0], [0.0, 0.0, 31.248]], "elements": ["O", "O", "O", "O", "O", "O", "O", "O", "Mo", "Mo", "Mo", "Mo", "Mo", "Mo", "Mo", "Mo", "O", "O", "O", "O", "O", "O", "O", "O", "O", "O", "O", "O", "O", "O", "O", "O", "Mo", "Mo", "Mo", "Mo", "Mo", "Mo", "Mo", "Mo", "O", "O", "O", "O", "O", "O", "O", "O", "O", "O", "O", "O", "O", "O", "O", "O", "Mo", "Mo", "Mo", "Mo", "Mo", "Mo", "Mo", "Mo", "O", "O", "O", "O", "O", "O", "O", "O", "O", "O", "O", "O", "O", "O", "O", "O", "Mo", "Mo", "Mo", "Mo", "Mo", "Mo", "Mo", "Mo", "O", "O", "O", "O", "O", "O", "O", "O", "Sb", "Sb", "Sb", "Sb", "Sb", "Sb", "Sb", "Sb", "Sb", "Sb", "Sb", "Sb", "Sb", "Sb", "Sb", "Sb", "Sb", "Sb", "Sb", "Sb", "Sb", "Sb", "Sb", "Sb", "Sb", "Sb", "Sb", "Sb", "Sb", "Sb", "Sb", "Sb", "Sb", "Sb", "Sb", "Sb", "Sb", "Sb", "Sb", "Sb", "Sb", "Sb"], "positions_angstrom": [[-3.515, 7.728, 5.5], [1.348, 2.103, 5.5], [1.348, 7.728, 5.5], [-3.515, 2.103, 5.5], [5.947, 4.915, 5.5], [1.083, 4.915, 5.5], [1.083, 10.54, 5.5], [-3.781, 4.915, 5.5], [-2.582, 9.349, 6.249], [2.281, 3.724, 6.249], [2.281, 9.349, 6.249], [-2.582, 3.724, 6.249], [-4.713, 6.536, 6.249], [0.151, 0.911, 6.249], [0.151, 6.536, 6.249], [5.014, 6.536, 6.249], [-1.074, 8.073, 6.699], [3.79, 2.448, 6.699], [3.79, 8.073, 6.699], [-1.074, 2.448, 6.699], [8.369, 5.261, 6.699], [3.506, 5.261, 6.699], [-6.222, 5.261, 6.699], [-1.358, 5.261, 6.699], [-3.494, 8.911, 7.858], [1.37, 3.286, 7.858], [1.37, 8.911, 7.858], [-3.494, 3.286, 7.858], [-3.802, 6.098, 7.859], [-8.666, 6.098, 7.859], [1.062, 6.098, 7.859], [5.925, 6.098, 7.859], [7.369, 4.856, 8.401], [2.506, 4.856, 8.401], [-7.222, 4.856, 8.401], [-2.358, 4.856, 8.401], [-0.074, 7.669, 8.402], [-4.938, 7.669, 8.402], [4.79, 7.669, 8.402], [-0.074, 2.043, 8.402], [-0.953, 9.342, 9.159], [3.911, 3.716, 9.159], [-5.816, 3.716, 9.159], [-0.953, 3.716, 9.159], [-1.479, 6.529, 9.159], [-6.343, 6.529, 9.159], [3.384, 6.529, 9.159], [-1.479, 0.904, 9.159], [6.36, 4.89, 10.208], [1.484, 4.881, 10.231], [-8.243, 4.884, 10.212], [-3.384, 4.884, 10.235], [-3.918, 7.696, 10.212], [0.928, 2.087, 10.21], [0.936, 7.695, 10.22], [5.793, 7.708, 10.219], [-2.504, 6.579, 11.012], [-7.36, 6.577, 10.95], [2.349, 6.579, 11.012], [7.232, 6.583, 10.972], [4.942, 3.767, 10.959], [0.047, 3.769, 11.005], [0.07, 9.395, 11.002], [-4.818, 3.773, 11.023], [8.692, 5.358, 11.536], [3.828, 5.365, 11.493], [-5.908, 5.366, 11.554], [-1.043, 5.371, 11.544], [-1.396, 8.176, 11.54], [3.472, 2.55, 11.495], [3.443, 8.176, 11.554], [-1.422, 2.562, 11.536], [-3.514, 6.204, 12.714], [-8.369, 6.195, 12.618], [1.366, 6.158, 12.707], [6.24, 6.16, 12.641], [-3.803, 9.002, 12.697], [0.997, 3.345, 12.754], [1.06, 8.994, 12.688], [-3.862, 3.358, 12.72], [-2.292, 7.749, 13.196], [2.546, 2.124, 13.108], [2.552, 7.713, 13.228], [-2.345, 2.093, 13.176], [-0.1, 10.584, 13.191], [4.741, 4.925, 13.126], [-5.028, 4.938, 13.234], [-0.175, 4.9, 13.213], [-1.066, 6.534, 13.882], [-6.015, 6.574, 13.903], [3.861, 6.528, 13.842], [-1.062, 0.945, 13.839], [-1.344, 9.379, 13.846], [3.447, 3.754, 13.761], [-6.277, 3.73, 13.888], [-1.495, 3.732, 13.841], [-2.025, 8.12, 16.422], [0.982, 11.29, 16.199], [-3.243, 12.182, 16.26], [-7.505, 12.987, 16.331], [3.784, 14.598, 16.542], [-0.205, 15.484, 16.346], [5.246, 10.556, 16.275], [-3.661, 9.816, 18.057], [-0.838, 12.972, 17.693], [-5.094, 13.794, 17.746], [0.412, 8.969, 17.824], [1.942, 16.252, 18.04], [7.502, 11.298, 17.88], [3.313, 12.062, 17.835], [0.036, 6.569, 20.456], [2.816, 9.784, 20.456], [-1.353, 10.587, 20.456], [-5.522, 11.391, 20.456], [5.595, 12.998, 20.456], [1.426, 13.802, 20.456], [-2.743, 14.605, 20.456], [-1.816, 8.176, 21.967], [0.963, 11.391, 21.967], [-3.206, 12.194, 21.967], [-7.375, 12.998, 21.967], [3.742, 14.605, 21.967], [-0.427, 15.409, 21.967], [5.132, 10.587, 21.967], [-3.669, 9.784, 24.238], [-0.89, 12.998, 24.238], [-5.059, 13.802, 24.238], [0.5, 8.98, 24.238], [1.889, 16.212, 24.238], [7.448, 11.391, 24.238], [3.279, 12.194, 24.238], [0.036, 6.569, 25.748], [2.816, 9.784, 25.748], [-1.353, 10.587, 25.748], [-5.522, 11.391, 25.748], [5.595, 12.998, 25.748], [1.426, 13.802, 25.748], [-2.743, 14.605, 25.748]]}, "structure_relaxed_by_DFT": {"cell_angstrom": [[9.727, 5.625, 0.0], [-9.727, 5.625, 0.0], [0.0, 0.0, 31.248]], "elements": ["O", "O", "O", "O", "O", "O", "O", "O", "Mo", "Mo", "Mo", "Mo", "Mo", "Mo", "Mo", "Mo", "O", "O", "O", "O", "O", "O", "O", "O", "O", "O", "O", "O", "O", "O", "O", "O", "Mo", "Mo", "Mo", "Mo", "Mo", "Mo", "Mo", "Mo", "O", "O", "O", "O", "O", "O", "O", "O", "O", "O", "O", "O", "O", "O", "O", "O", "Mo", "Mo", "Mo", "Mo", "Mo", "Mo", "Mo", "Mo", "O", "O", "O", "O", "O", "O", "O", "O", "O", "O", "O", "O", "O", "O", "O", "O", "Mo", "Mo", "Mo", "Mo", "Mo", "Mo", "Mo", "Mo", "O", "O", "O", "O", "O", "O", "O", "O", "Sb", "Sb", "Sb", "Sb", "Sb", "Sb", "Sb", "Sb", "Sb", "Sb", "Sb", "Sb", "Sb", "Sb", "Sb", "Sb", "Sb", "Sb", "Sb", "Sb", "Sb", "Sb", "Sb", "Sb", "Sb", "Sb", "Sb", "Sb", "Sb", "Sb", "Sb", "Sb", "Sb", "Sb", "Sb", "Sb", "Sb", "Sb", "Sb", "Sb", "Sb", "Sb"], "positions_angstrom": [[-3.515, 7.728, 5.5], [1.348, 2.103, 5.5], [1.348, 7.728, 5.5], [-3.515, 2.103, 5.5], [5.947, 4.915, 5.5], [1.083, 4.915, 5.5], [1.083, 10.54, 5.5], [-3.781, 4.915, 5.5], [-2.582, 9.349, 6.249], [2.281, 3.724, 6.249], [2.281, 9.349, 6.249], [-2.582, 3.724, 6.249], [-4.713, 6.536, 6.249], [0.151, 0.911, 6.249], [0.151, 6.536, 6.249], [5.014, 6.536, 6.249], [-1.074, 8.073, 6.699], [3.79, 2.448, 6.699], [3.79, 8.073, 6.699], [-1.074, 2.448, 6.699], [8.369, 5.261, 6.699], [3.506, 5.261, 6.699], [-6.222, 5.261, 6.699], [-1.358, 5.261, 6.699], [-3.494, 8.911, 7.858], [1.37, 3.286, 7.858], [1.37, 8.911, 7.858], [-3.494, 3.286, 7.858], [-3.802, 6.098, 7.859], [-8.666, 6.098, 7.859], [1.062, 6.098, 7.859], [5.925, 6.098, 7.859], [7.369, 4.856, 8.401], [2.506, 4.856, 8.401], [-7.222, 4.856, 8.401], [-2.358, 4.856, 8.401], [-0.074, 7.669, 8.402], [-4.938, 7.669, 8.402], [4.79, 7.669, 8.402], [-0.074, 2.043, 8.402], [-0.953, 9.342, 9.159], [3.911, 3.716, 9.159], [-5.816, 3.716, 9.159], [-0.953, 3.716, 9.159], [-1.479, 6.529, 9.159], [-6.343, 6.529, 9.159], [3.384, 6.529, 9.159], [-1.479, 0.904, 9.159], [6.37, 4.889, 10.206], [1.491, 4.88, 10.225], [-8.234, 4.886, 10.208], [-3.376, 4.886, 10.225], [-3.924, 7.696, 10.216], [0.923, 2.084, 10.212], [0.934, 7.699, 10.224], [5.796, 7.706, 10.215], [-2.498, 6.572, 11.001], [-7.359, 6.575, 10.955], [2.353, 6.577, 10.995], [7.235, 6.582, 10.97], [4.947, 3.764, 10.958], [0.044, 3.765, 10.997], [0.065, 9.388, 10.992], [-4.822, 3.763, 11.003], [8.693, 5.351, 11.509], [3.838, 5.365, 11.476], [-5.914, 5.35, 11.521], [-1.051, 5.355, 11.523], [-1.387, 8.161, 11.52], [3.476, 2.541, 11.484], [3.458, 8.164, 11.516], [-1.412, 2.55, 11.508], [-3.498, 6.163, 12.674], [-8.35, 6.16, 12.606], [1.382, 6.126, 12.662], [6.254, 6.131, 12.61], [-3.806, 8.972, 12.657], [1.004, 3.313, 12.689], [1.056, 8.961, 12.652], [-3.861, 3.32, 12.667], [-2.294, 7.718, 13.17], [2.551, 2.096, 13.093], [2.556, 7.689, 13.186], [-2.335, 2.068, 13.152], [-0.103, 10.551, 13.159], [4.736, 4.902, 13.102], [-5.019, 4.906, 13.191], [-0.166, 4.877, 13.187], [-1.02, 6.544, 13.851], [-5.972, 6.564, 13.877], [3.9, 6.551, 13.807], [-1.022, 0.949, 13.818], [-1.37, 9.39, 13.84], [3.41, 3.779, 13.748], [-6.302, 3.74, 13.852], [-1.522, 3.745, 13.81], [-2.025, 8.094, 16.321], [1.017, 11.272, 16.086], [-3.254, 12.132, 16.124], [-7.506, 12.913, 16.235], [3.8, 14.558, 16.475], [-0.18, 15.444, 16.247], [5.284, 10.529, 16.194], [-3.638, 9.791, 17.972], [-0.844, 12.938, 17.545], [-5.094, 13.748, 17.624], [0.397, 8.943, 17.696], [1.961, 16.197, 17.973], [7.55, 11.267, 17.801], [3.329, 12.016, 17.752], [0.05, 6.568, 20.283], [2.829, 9.783, 20.283], [-1.34, 10.586, 20.283], [-5.509, 11.39, 20.283], [5.608, 12.997, 20.283], [1.439, 13.801, 20.283], [-2.73, 14.604, 20.283], [-1.803, 8.176, 21.794], [0.976, 11.39, 21.794], [-3.193, 12.194, 21.794], [-7.362, 12.997, 21.794], [3.755, 14.604, 21.794], [-0.414, 15.408, 21.794], [5.145, 10.586, 21.794], [-3.656, 9.783, 24.065], [-0.877, 12.997, 24.065], [-5.046, 13.801, 24.065], [0.513, 8.979, 24.065], [1.902, 16.212, 24.065], [7.461, 11.39, 24.065], [3.292, 12.194, 24.065], [0.05, 6.568, 25.575], [2.829, 9.783, 25.575], [-1.34, 10.586, 25.575], [-5.509, 11.39, 25.575], [5.608, 12.997, 25.575], [1.439, 13.801, 25.575], [-2.73, 14.604, 25.575]]}, "run_times": ["search of a film's placings with PET-MAD (138 atoms): 132 s on 16 vCPUs (AMD EPYC).", "r²SCAN+rVV10 relaxation of a slab, 5 runs (42 to 138 atoms): 76 to 485 s each on 16 vCPUs (AMD EPYC)."]}